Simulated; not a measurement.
{"formula": "Hf3Zr2Sn", "space_group": "Cmmm", "property": "relaxed structure and formation energy", "method": {"name": "r²SCAN", "program": "dft", "known_error": "On alloys and other crystals with few anions or none in our tests, it missed measured formation enthalpies by 0.05 eV per atom and volumes by 1.5% on average. Its competing phases and elements may have used any of our builds. Put on one zero, their energies agreed within 0.13 meV per atom in nine of ten, but about one magnetic run in fifty ended in another state."}, "notes": ["A learned potential took the relaxation's first steps, and DFT finished it. No distortion of lower symmetry was looked for, except any that an order of spins or orbitals brings, so the crystal may be unstable against one.", "The values with spin–orbit coupling rest on a further run, with no atom moved. All the others leave it out.", "The hull is built from a list of measured and predicted phases of these elements, in the same method. Most of those were relaxed by a learned potential and then loosely by DFT, which in a few left the potential's cell as it was.", "In our tests the cohesive energies of 22 transition metals missed by 0.4 eV per atom on average, and a compound carries its elements' errors in proportion.", "The states at the Fermi level are averaged over about 0.1 eV.", "A label such as Hf1 counts that element's sites, in the structure's order.", "The formation energy is relative to hcp Hf, ω-Zr (lower in r²SCAN than its usual form) and grey Sn.", "Our list of phases has no other structure of this formula, so none was compared.", "r²SCAN puts grey tin, the reference for Sn, about 0.1 eV per atom too far below white tin, the metal (against the real difference in Mehl et al., arXiv:2010.07168). So a metal's formation energy can be about 0.1 eV too high for each Sn atom, as our fit to measured intermetallics also finds, with a wide scatter. That changes its energy above the hull only where elemental Sn is a competing phase."], "structure": {"cell": {"a": 4.369, "b": 14.179, "c": 4.312}, "sites": [["Hf", "2a", 0, 0, 0], ["Hf", "4i", 0, 0.3324, 0], ["Zr", "4j", 0, 0.1688, 0.5], ["Sn", "2c", 0.5, 0, 0.5]], "relaxed_in": "r²SCAN", "before_relaxation": {"source": "a calculated one from the Alexandria database", "space_group": "Cmmm", "cell": {"a": 4.373, "b": 14.112, "c": 4.342}, "sites": [["Hf", "2a", 0, 0, 0], ["Hf", "4i", 0, 0.3323, 0], ["Zr", "4j", 0, 0.1682, 0.5], ["Sn", "2c", 0.5, 0, 0.5]]}}, "values": {"formation_energy_eV_per_atom": -0.193, "energy_above_hull_meV_per_atom": 91, "cohesive_energy_eV_per_atom": 5.81, "band_gap_eV": 0.0, "states_at_fermi_level_per_eV_per_atom": 0.66, "unenhanced_sommerfeld_coefficient_mJ_per_K2_per_mol_of_atoms": 1.56, "density_g_per_cm3": 10.4, "volume_Å3_per_atom": 22.26, "magnetic_order": "none", "formation_energy_with_spin_orbit_eV_per_atom": -0.195, "band_gap_with_spin_orbit_eV": 0.0, "states_at_fermi_level_with_spin_orbit_per_eV_per_atom": 0.66, "dimensions_of_bonding": 3, "is_polar": false, "nearest_neighbours_Å": {"Hf–Sn": 3.07, "Hf–Zr": 3.07}, "neighbours": {"Hf1": "4 Sn at 3.07 Å, 4 Zr at 3.22 Å and 4 Hf at 3.23 Å [cuboctahedron]", "Hf2": "6 Zr (4 at 3.07 and 2 at 3.17 Å), 4 Hf (2 at 3.20 and 2 at 3.23 Å) and 2 Sn at 3.21 Å [cuboctahedron]", "Zr": "8 Hf (4 at 3.07, 2 at 3.17 and 2 at 3.22 Å), 2 Zr at 3.17 Å and 2 Sn at 3.24 Å [cuboctahedron]", "Sn": "8 Hf (4 at 3.07 and 4 at 3.21 Å) and 4 Zr at 3.24 Å [cuboctahedron]"}, "lowest_mixture_of_other_formulas": [{"formula": "Hf", "share_of_atoms": 0.472}, {"formula": "Zr5Sn3", "space_group": "P6_3/mcm", "share_of_atoms": 0.444, "formation_energy_eV_per_atom": -0.633, "structure_is_from": "the Materials Project"}, {"formula": "HfZr2", "space_group": "P6/mmm", "share_of_atoms": 0.083, "formation_energy_eV_per_atom": -0.03, "structure_is_from": "OQMD"}], "energy_above_that_mixture_meV_per_atom": 91}, "notes_on_the_results": {"notes": ["No lower state came from starting with parallel or opposed spins."]}, "run_times": {"relaxation_and_ground_state": ["The learned potential PET-MAD, first guess at the structure, which DFT may not use (6 atoms): 16 s on 4 vCPUs (AMD EPYC).", "r²SCAN single point, 14 runs: from 7 s (6 atoms, 270 k-points, light settings) to 49 s (12 atoms, 135 k-points, spin-polarised, light settings) on 4 vCPUs, summing to 4.8 min.", "r²SCAN relaxation (6 atoms, 288 k-points, 7 steps): 28 s on 4 vCPUs (Intel Xeon).", "r²SCAN single point with band energies (6 atoms, 336 k-points, bands at 286 k-points): 7 s on 16 vCPUs (AMD EPYC).", "r²SCAN single point with density of states (6 atoms, 189 k-points, 1,512-point k-mesh for the density of states): 7 s on 4 vCPUs (AMD EPYC).", "r²SCAN+SOC single point with density of states (6 atoms, 189 k-points, 1,512-point k-mesh for the density of states): 26 s on 16 vCPUs (Intel Xeon).", "Together these used 31 vCPU-minutes."]}}